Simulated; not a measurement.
{"formula": "Ti4GaSbN2", "space_group": "P-6m2", "property": "optical response and colour of a metal", "method": {"name": "r²SCAN", "program": "dft", "known_error": "In our tests on 21 metals, its reflectance near 633 nm missed the measured one by 4 percentage points in the median, but by 19 to 28 in copper, TiN and AuAl₂, and in an earlier test by 38 in VN."}, "notes": ["The spectrum is that of independent particles, without local fields or spin–orbit coupling. The free electrons' damping isn't calculated, but taken as 0.1 eV. The transitions between bands are smeared by 0.1 eV, and their lifetimes, which would smooth peaks and dips, are left out.", "A reflectance is a flat surface's at normal incidence, and the colour is that of its mirror reflection in daylight. They and ε are means over polarisations. The film is free-standing and has that mean ε, and the sunlight is AM1.5G. The sphere is far smaller than the wavelength, and a value for a range is a mean over photon energy.", "These are the figures of the magnetic order that is given, and can change much with that order. The plasma energy and colour can be far off if the moments are false.", "The lowest plasmon is taken as the first energy at which ε₁ rises through zero with an ε₂ under 2, or under 5 if that zero is sharp. The strongest peak of energy loss can lie far higher. Over 8 eV ε₁ often grazes zero, so the plasmon can be many eV wide, and another zero could have counted. Its energy hasn't been tested against measurement."], "caution": "The crystal's structure or ground state is in some doubt; see the notes after the results.", "values": {"unscreened_plasma_energy_of_free_electrons_eV": 4.07, "least_unscreened_plasma_energy_over_polarisations_eV": 2.05, "polarisation_of_plasmon_and_onset": "across c", "lowest_plasmon_eV": 16.1, "interband_onset_eV": null, "reflectance_percent": {"450 nm": 51, "550 nm": 57, "633 nm": 55, "650 nm": 55}, "permittivity_at_633_nm": {"ε1": -0.18, "ε2": 21}, "interband_ε2": {"0.5 eV": 68, "0.75 eV": 38, "1 eV": 38, "1.25 eV": 29, "1.5 eV": 26, "2 eV": 21, "3 eV": 11, "5 eV": 11}, "plasmonic_quality_−ε1/ε2_at_633_nm": 0.01, "colour_CIELAB": {"L*": 80, "a*": -4, "b*": 5, "C*": 6}, "sunlight_absorbed_by_an_opaque_piece_percent": 41, "daylight_through_a_10_nm_film_percent": 22, "width_of_hyperbolic_range_eV": 0.0, "absorption_of_a_small_sphere_in_water_um2_per_um3": {"400 to 700 nm": 17, "700 to 1350 nm": 5.1}, "mean_interband_ε2_from_800_to_2500_nm": 37}, "structure": {"cell": {"a": 3.13, "c": 12.969}, "sites": [["Ti", "2g", 0, 0, 0.331], ["Ti", "2h", "1/3", "2/3", 0.1646], ["Ga", "1a", 0, 0, 0], ["Sb", "1d", "1/3", "2/3", 0.5], ["N", "2i", "2/3", "1/3", 0.2468]], "relaxed_in": "r²SCAN", "starting_structure": "a calculated one from the Open Quantum Materials Database"}, "ground_state": {"method": "r²SCAN", "program": "dft", "energy_above_hull_meV_per_atom": 118, "magnetic_order": "ferromagnetic", "kind_of_order_is_decided_in_this_method": false}, "notes_on_the_results": {"notes": ["The free electrons' plasma energy is 4.07 eV (4.8 across c and 2.0 along c). The plasmon is given for light polarised across c, where the crystal conducts best. That polarisation's ε₁ first rises through zero at 2.88 eV, but with an ε₂ of 12 that is too damped to count as a plasmon. The lowest zero that is sharp, or has little loss, is the plasmon at 16.10 eV.", "Up to 8 eV, the mean ε₂ of the transitions between bands has a local peak of 13 at 4.8 eV. For light polarised across c, the ε₂ of the transitions between bands is already over 1 at 0.3 eV, the lowest energy that is looked at, so no onset is given. A clear window, in which it stays under 1 just above the plasmon, is looked for only where the plasmon lies under 5 eV.", "At 633 nm, by axis, ε is −0.71 + 20i across c and 0.87 + 24i along c.", "Between 0.5 and 5 eV, a small sphere of it in water absorbs with its most prominent peak at 4.52 eV, where its cross-section for each volume is 42 μm² per μm³ and ε is −0.71 + 9.9i for the polarisation that absorbs most. The sphere's plasmon needs ε₁ near −3.5 and a small ε₂.", "From 0.71 eV to 1.56 eV, ε₁ is negative for one polarisation and positive for another, and that is the widest of several such stretches. But to count as hyperbolic it has to be larger in size than ε₂ in both, and no such range is 0.05 eV wide. Within that stretch it comes nearest at 1.28 eV, where ε is −9.3 + 27i across c and 7.4 + 34i along c.", "The remaining notes are on the crystal's structure and ground state.", "The magnetic order is undecided, since the lowest states are too close to rank with confidence. DFT often gives a metal weak moments that the real one lacks, so this one's may not be real."]}, "run_times": {"this_property": ["r²SCAN single point with independent-particle optics (8 atoms, 1,024 k-points, 100 bands, k·p interpolation between the k-points, spin-polarised): 2.7 min on 4 vCPUs (Intel Xeon)."]}}